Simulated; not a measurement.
{"material": "amorphous Al₀.₈Sc₀.₂O₁.₅ on monolayer WSe₂", "family": "amorphous insulators on monolayer channels", "design": {"channel": "WSe2", "host": "Al", "guest": "Sc", "share": 0.2, "nitrogen": 0}, "what": "band alignment of amorphous Al₀.₈Sc₀.₂O₁.₅ and monolayer WSe₂, as the mean of 15 stacks", "method": "A stack is periodic, with one perfect trigonal prismatic sheet of 12 formula units between the two faces of a film of the insulator. The film was melted and quenched alone by the learned potential PET-MAD, with every mass set to 25 u, and four hydrogens on each face, which extra anions balance (two H₂O in an oxide). Restraints kept it within 21 Å, the anions apart, and each hydrogen on an anion near its face. That potential, with D3's dispersion, laid the sheet on the film and set the stack's height. Then r²SCAN+rVV10 relaxed its atoms for up to about eight steps at Γ, and r²SCAN at one other k-point lined up the sheet and the film's middle by the potentials at their atoms. The insulator's edges are medians over 6 cells of the glass alone, which PET-MAD quenched and r²SCAN relaxed. They are from PBE0 with 1/ε∞ of exact exchange, in one snapshot of PET-MAD's zero-point and 300 K vibrations. The sheet is cut from the 2H crystal, as r²SCAN+rVV10 relaxes that. Its edges are the free sheet's in HSE06, each moved as spin–orbit coupling moves r²SCAN's. The code is our DFT code, but for the crystal, the spin–orbit shifts and the glass's ε∞, which are VASP's. VASP is version 6.6.1, in our patched build r9 for the channel, and our patched build r10 for the permittivity. Stacks and cells of the glass are tested by their structures, with limits of our own, and those that fail are left out of the means. A stack fails if its film flew apart in the melt, if its film is polarised, if it holds a molecule of N₂, or if it partly crystallised. A cell of the glass fails for either of the last two reasons, and also counts as partly crystallised if neighbouring cations' bond-order vectors q₆ overlap by over 0.5 on average. One with a bond between two anions is also run in r²SCAN on 2×2×2 k-points, and fails unless it has a gap of at least 0.5 eV there. Any that fail several tests are counted under only one. The method's own check against measurements was made without these tests. A film counts as polarised if its ions' formal charges, such as −2 for O, add up to a dipole of over 15 e Å, or if its potential varies by over 1 eV with depth. That potential is r²SCAN's at the atoms, less the bulk glass's, averaged over each of six layers 3 Å deep, and without the part that the two surfaces share in the median of this design's films. PET-MAD gives forces in two ways, as the gradient of its energy and by a quicker direct prediction, which needn't agree with it. The glass alone was quenched with the gradient. The stacks, and the glasses in the method's own check against measurements, were quenched with the direct forces. The optical permittivity is from r²SCAN in VASP.", "check_against_measurements": {"summary": "This method failed its check, against 20 barriers for holes by photoemission on MoS₂ and WS₂ of one or more layers. A change of insulator was 1.31 eV off (root mean square), where 0.5 was allowed and predicting no change gives 1.28. The values were 1.0 eV off, and the worst, one each of TiO₂ and ZnO, 2.5 eV. Three changes of channel on silica were 0.95 eV off, against 0.57. Six conduction edges by internal photoemission were from 0.4 eV too low to 1.4 eV too high. These figures are from before hydrogen was tethered to the anions in the melt. The channel's gap, which the barrier for electrons subtracts, is unchecked, as are the density, the permittivity and the bonds.", "properties": {}}, "caveats": ["A stack has a gap if r²SCAN gives it over 0.3 eV at its one k-point. The others are averaged in, and the mean is unsound if they are the majority.", "By our own rule, a cell is partly crystallised if its cations' strongest Bragg peak is over half a perfect crystal's. Glassy ones have 0.15 to 0.4 of it, and some lie between.", "The hybrid's gaps of these glasses can miss those of real films by about 2 eV either way. Silica's is 9.9 eV against a measured 8.9 (Afanas'ev and Stesmans, 2000).", "The quick quench leaves defects in some films, such as molecules of water, or silicon with under four anions."], "caution": "Some of these results are doubtful; see the notes after them.", "percent_of_stacks_with_a_gap": 100.0, "channel_gap_ev": 1.763, "values": {"electron_barrier_ev": 1.665, "hole_barrier_ev": 3.466, "insulator_gap_ev": 6.894, "density_g_cm3": 3.161, "optical_permittivity": 3.013}, "standard_errors_of_sampling": {"electron_barrier_ev": 0.091, "hole_barrier_ev": 0.109, "insulator_gap_ev": 0.081, "density_g_cm3": 0.025, "optical_permittivity": 0.022}, "standard_deviation_between_stacks_ev": 0.292, "with_the_glass_edges_from": {"r2scan": {"electron_barrier_ev": 0.959, "hole_barrier_ev": 1.933}, "hse06": {"electron_barrier_ev": 1.181, "hole_barrier_ev": 2.755}, "dielectric_dependent_pbe0_at_rest": {"electron_barrier_ev": 1.802, "hole_barrier_ev": 3.69}}, "tests_of_the_structures": {"stacks": {"calculated": 16, "passed": 15, "polarised": 1}, "cells_of_the_glass": {"calculated": 6, "passed": 6}}, "estimate_for_four_sheets": {"how": "No such stack was calculated. Four free sheets' edges are placed by the potentials at their outermost sheet's atoms, in the monolayer's line-up. They are from a 6×6 k-mesh, which can widen the gap by about 0.1 eV.", "electron_barrier_ev": 1.781, "hole_barrier_ev": 3.523, "channel_gap_ev": 1.59}, "definitions": "The barrier for holes is the channel's valence edge less the insulator's, and that for electrons is the insulator's conduction edge less the channel's. By our own rule, the glass's valence edge passes over one filled level for every 20 anions, which in oxides usually puts it 0.2 to 0.7 eV under the highest, and with nitrogen can put it further. Its conduction edge passes over up to as many empty levels that are spread over fewer than ten atoms.", "notes_on_the_results": {"caveats": ["The barriers rest on the dipoles of the film's faces, which the potential and the assumed amount of hydrogen set, and the standard errors leave that out. The potential feels no long-range field, and nothing keeps a film unpolarised. So a stack's barriers are for the film's middle, between faces whose own can differ by up to 1 eV in the stacks that count. An insulator that is grown on a sheet may meet it quite differently, and its screening of the sheet's gap isn't included."]}, "run_times": ["r²SCAN and HSE06 on the channel in our DFT code, 2 runs (3 to 12 atoms): 24 to 45 s each on 16 vCPUs (AMD EPYC, Intel Xeon).", "melt and quench of the film with PET-MAD, 16 runs (152 atoms): 2,308 to 3,425 s each on 4 vCPUs (AMD EPYC).", "relaxation of the sheet on the film with PET-MAD and D3, 16 runs (188 atoms): 581 to 938 s each on 4 vCPUs (AMD EPYC).", "r²SCAN+rVV10 relaxation of the stack in our DFT code, 16 runs (188 atoms): 78 to 265 s each on 16 vCPUs (AMD EPYC, Intel Xeon).", "melt, quench and vibrations of the glass with PET-MAD, on its energy's gradient, 6 runs (125 atoms): 2,497 to 2,616 s each on 4 vCPUs (Intel Xeon).", "r²SCAN relaxation of the glass in our DFT code, 6 runs (125 atoms): 159 to 371 s each on 16 vCPUs (Intel Xeon).", "levels of the glass in our DFT code, once with HSE06 and twice with dielectric-dependent PBE0, 6 runs (125 atoms): 276 to 1,041 s each on 16 vCPUs (Intel Xeon)."]}